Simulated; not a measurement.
{"formula": "Mn2CrTaO6", "space_group": "R3", "property": "infrared spectrum", "method": {"name": "r²SCAN+U (U = 1.7 eV on Mn and 1 eV on Cr), from the harmonic vibrations at Γ and the Born charges, with those charges from Berry phases, and with the electronic permittivity in HSE06", "program": "dft", "known_error": "In our tests of r²SCAN on 200 measured infrared and Raman lines of 41 crystals, half of the frequencies were within 1.6% and nine in ten within 7%, soft ones worst, but no intensity was compared with a measurement; none of those tests was on a magnet."}, "notes": ["In our tests HSE06's electronic permittivity was 5% below the measured one in MnO, and 7 to 25% below PBEsol+U's in four oxides.", "By symmetry, the optical modes are 9A + 9E, seen in both Raman and infrared spectra.", "Only a few kinds of bond are examined in naming a mode's motion, so it may also stretch others.", "The lines are at their harmonic, transverse frequencies. Stability away from Γ wasn't calculated. Intensities are areas, averaged over directions and for a mole of the formula as it's written. A relative one has the largest as 100. Brackets give the direction of the field that is absorbed. Only the main shares of the kinetic energy are given.", "The values leave out spin–orbit coupling.", "The remaining notes are on the crystal's structure and ground state.", "In our tests on oxides, the gap in r²SCAN with a U missed measured ones by 0.5 eV on average, and was about as often too wide as too narrow.", "r²SCAN+U can choose the wrong magnetic order, or give one to a crystal that really has none."], "values": {"infrared_active_lines": 18, "strongest_line_cm-1": 393, "its_intensity_km_per_mol": 3911, "total_intensity_km_per_mol": 11433, "highest_polar_longitudinal_frequency_cm-1": 800, "lines": [{"frequency_cm-1": 116, "symmetry": "A (∥ c)", "relative_intensity": 0, "raman_active": true, "kinetic_energy": "Mn 84%, Ta 15%"}, {"frequency_cm-1": 162, "symmetry": "E (⊥ c)", "relative_intensity": 5, "raman_active": true, "kinetic_energy": "Mn 52%, O 36%"}, {"frequency_cm-1": 167, "symmetry": "A (∥ c)", "relative_intensity": 13, "raman_active": true, "kinetic_energy": "Mn 74%, O 18%"}, {"frequency_cm-1": 190, "symmetry": "E (⊥ c)", "relative_intensity": 0, "raman_active": true, "kinetic_energy": "Mn 51%, O 27%, Ta 20%"}, {"frequency_cm-1": 239, "symmetry": "E (⊥ c)", "relative_intensity": 10, "raman_active": true, "kinetic_energy": "O 64%, Mn 28%"}, {"frequency_cm-1": 247, "symmetry": "E (⊥ c)", "relative_intensity": 20, "raman_active": true, "kinetic_energy": "O 65%, Mn 17%"}, {"frequency_cm-1": 256, "symmetry": "A (∥ c)", "relative_intensity": 33, "raman_active": true, "kinetic_energy": "O 55%, Ta 34%"}, {"frequency_cm-1": 318, "symmetry": "E (⊥ c)", "relative_intensity": 7, "raman_active": true, "kinetic_energy": "Cr 42%, O 30%, Mn 20%"}, {"frequency_cm-1": 339, "symmetry": "A (∥ c)", "relative_intensity": 10, "raman_active": true, "kinetic_energy": "Cr 69%, O 21%"}, {"frequency_cm-1": 386, "symmetry": "A (∥ c)", "relative_intensity": 0, "raman_active": true, "kinetic_energy": "O 90%"}, {"frequency_cm-1": 393, "symmetry": "E (⊥ c)", "relative_intensity": 100, "raman_active": true, "kinetic_energy": "O 62%, Cr 32%", "motion": "stretches Cr–O"}, {"frequency_cm-1": 402, "symmetry": "A (∥ c)", "relative_intensity": 2, "raman_active": true, "kinetic_energy": "O 97%"}, {"frequency_cm-1": 470, "symmetry": "E (⊥ c)", "relative_intensity": 9, "raman_active": true, "kinetic_energy": "O 97%"}, {"frequency_cm-1": 479, "symmetry": "A (∥ c)", "relative_intensity": 5, "raman_active": true, "kinetic_energy": "O 99%"}, {"frequency_cm-1": 531, "symmetry": "A (∥ c)", "relative_intensity": 35, "raman_active": true, "kinetic_energy": "O 98%", "motion": "stretches Ta–O"}, {"frequency_cm-1": 559, "symmetry": "E (⊥ c)", "relative_intensity": 33, "raman_active": true, "kinetic_energy": "O 98%", "motion": "stretches Cr–O and Ta–O"}, {"frequency_cm-1": 608, "symmetry": "E (⊥ c)", "relative_intensity": 8, "raman_active": true, "kinetic_energy": "O 99%", "motion": "stretches Ta–O and Cr–O"}, {"frequency_cm-1": 795, "symmetry": "A (∥ c)", "relative_intensity": 0, "raman_active": true, "kinetic_energy": "O 100%", "motion": "stretches Ta–O and Cr–O"}]}, "structure": {"cell": {"a": 5.252, "c": 13.742}, "sites": [["Mn", "3a", 0, 0, 0], ["Mn", "3a", 0, 0, 0.493], ["Cr", "3a", 0, 0, 0.7157], ["Ta", "3a", 0, 0, 0.2176], ["O", "9b", 0.0571, 0.3426, 0.2915], ["O", "9b", 0.0588, 0.7135, 0.7915]], "relaxed_in": "r²SCAN+U (U = 1.7 eV on Mn and 1 eV on Cr)", "starting_structure": "a calculated one from the Alexandria database"}, "ground_state": {"method": "r²SCAN+U", "program": "dft", "energy_above_hull_meV_per_atom": 44, "magnetic_order": "antiferromagnetic"}, "notes_on_the_results": {"notes": ["The Born charges, as means over directions and each element's atoms, are 2.40 for Mn, 3.82 for Cr, 7.14 for Ta and −2.63 for O. A line's dipole needn't follow from the mean Born charges, since their principal values run from −4.44 to −1.55 for O."]}, "run_times": {"this_property": ["r²SCAN+U finite-difference Γ-point phonons with their ground state (20 atoms, 75 k-points, spin-polarised): 9.3 min on 16 vCPUs (Intel Xeon).", "r²SCAN+U single point with Berry-phase polarisation, 21 runs (20 atoms, 6×6×6 k-mesh, spin-polarised): 21 s to 3.1 min each on 16 vCPUs, summing to 26 min.", "HSE06 single point (20 atoms, 25 k-points, spin-polarised): 16 s on 16 vCPUs (AMD EPYC).", "HSE06 DFPT permittivity and Born charges with their ground state (20 atoms, 25 k-points, further k-points of its own for the field's response, spin-polarised): 4.7 min on 32 vCPUs (Intel Xeon).", "Together these used 12 vCPU-hours."]}}